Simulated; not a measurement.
{"subject": "A step of wet etching: the Si–H bond of Si(OH)–H on an edge of a ten-atom cage cut from silicon and capped with H, as on a (100) face, attacked in water by water, helped by NH₃, with 3 further water molecules", "context": "The cluster is a free molecule that stands for one site of silicon, with no lattice to hold it. The etchant is met in ammonia and the SC-1 clean. Clusters and etchants are crossed systematically, so this needn't be a workable etch, and one step's rate isn't a film's etch rate.", "cluster_smiles": "O[Si:1]1([H:2])[SiH]2[SiH2][SiH]3[SiH2][SiH]([SiH2]2)[SiH2][SiH]1[SiH2]3", "etchant_smiles": "[OH2:3].N", "numbered_atoms": "1 is the centre, 2 leaves it, and 3 or an atom like it attacks. Protons on N, O, S and halogens are free to move, so the names are of the starting forms.", "total_charge": 0, "method": {"search": "A learned potential (OrbMol-v2), with a correction for the solvent that we fitted to DFT, searched at random for the complexes, intermediates and saddles, with protons passing directly or by way of the other molecules. It kept only paths on which the named etchant breaks the named bond, though a water may bind the centre too, and which leave the cluster's other bonds whole. So an attack by another of the molecules, on another bond or on a capping group may be faster. Most of that search ran on a quicker network that we taught to copy the potential, which then refined the lowest. All structures are closed shells, so no path by way of radicals, or of the solid's own electrons and holes, was searched.", "structures_and_vibrations": "B3LYP-D4 in PySCF, in a C-PCM continuum of water with SMD's radii (but at least 2 Å for metals), then converged the lowest candidates, followed each saddle downhill to both its ends by relaxations in short steps, and gave the vibrations, by differences of its forces. Its basis is def2-SVP on H to F, and def2-TZVP on heavier atoms without the main groups' f functions, with diffuse functions on N, chalcogens and halogens. Every structure, vibration and energy here is from DFT or beyond. ", "energies": "Final energies are single points by PySCF, in the def2-TZVPD basis with density fitting, in SMD's continuum of water at 25 °C, with SMD18's radii for Br and I and at least 2 Å for each metal. Elements past Kr have def2's scalar-relativistic core potentials, and there is no other relativity, no spin–orbit coupling and no counterpoise correction. The second continuum is C-PCM, with 1.2 times the van der Waals radii (1.32 Å for H, and at least 2.4 Å for metals) and no surface tensions. The values in a vacuum are on the same structures. There most ions with two or more negative charges don't bind their last electrons, which only the basis holds in. CCSD(T) is a composite estimate of its basis limit in a vacuum, with ωB97M-V's solvation energy added: Hartree–Fock in quadruple zeta, MP2's correlation extrapolated from triple and quadruple zeta (both by PySCF), and Psi4's DLPNO-CCSD(T) less its local MP2 in triple zeta, with its normal cut-offs, but for a tight one on pairs and looser ones on triples. The bases are jun-cc-pV(n+d)Z for H, B to F and Al to Cl, cc-pwCVnZ for the d block, and aug-cc-pwCVnZ less its highest diffuse shell for the heavier p block, with core potentials from Cu on. The d block's outer cores and the heavier p block's d shells are correlated, and other cores are frozen. On 14 small reactions of ours, the local approximation was 0.014 eV (0.6% of their mean size) from canonical CCSD(T) on average, and at most 0.04 eV (3%), and bound every complex a little too weakly.", "charges_and_bond_orders": "Charges, Wiberg's bond orders (both in intrinsic atomic orbitals) and frontier levels are ωB97M-V's in SMD. Atoms are numbered by their lines in that point's own structure, and angles are in degrees.", "free_energies": "A free energy adds to each method's energy the zero-point and thermal terms of a rigid rotor and harmonic oscillator, with Grimme's free-rotor entropy for soft modes, at 1 mol/L. Each state is the lowest arrangement that was found for it, with no symmetry number or entropy of conformers, so values are for one bond. Changes of conformer and of hydrogen bonds, the moves of protons away from an intermediate's centre or within the reactants' and products' complexes, and a metal's uptake of water are all taken to be fast.", "barriers_and_rates": "The barrier is the largest rise in free energy along the path, from the separate reactants, their complex, or any intermediate that is reached before that rise's top. B3LYP-D4, with estimated thermal terms, judges which minima off the path are so reached. But where such a minimum seemed deep enough to raise the barrier, and its way in lay within about 30 kJ/mol of that top, ωB97M-V at 25 °C settles it for all methods. Every method's barrier is along the path that is lowest by ωB97M-V, which needn't be its own lowest. Rates are Eyring's, with no tunnelling or recrossing. The continuum is that of pure water at 25 °C at every temperature, which is a rough stand-in for a hot or concentrated bath, and its own entropy is counted in the energy. Bringing molecules together costs a gas's entropy here, so a barrier from the separate reactants probably grows too fast with temperature, by roughly 15 kJ/mol in 100 K, and these rates give no reliable activation energy."}, "known_errors": "These calculations missed their check against measurements, in every method. On 31 measured rates of molecules in water, ωB97M-V's barriers are 13 kJ/mol (17%) off on average, which is over a hundredfold in rate. It orders 49 of 53 clearly different pairs of molecules' rates rightly, but its differences are about as far off as the measured ones are large. Against 19 etch rates of Si, Ge and their compounds, each taken as one site's barrier, it's 27 kJ/mol (30%) off, and orders only 16 of 21 clear pairs rightly, so it doesn't predict selectivities. Its 22 activation energies are 30 kJ/mol (51%) too low on average. No molecule tested an oxidation, fluoride's attack on Si, or any bond of Si or Ge but Si–O, and nothing tested HfO₂, ZrO₂, a low-k film or any III–V compound but AlN. For Si–Si and Si–H bonds, ωB97M-V's barriers are 4 kJ/mol (5%) off on average against five etch rates of silicon, in baths with no oxidant. Water's own path also runs in such a bath, so a barrier above water's doesn't mean that this etchant slows the step. In our own tests, three new searches in place of the one, with an earlier and less thorough way of following them up, moved 102 barriers by 4 kJ/mol (6%) on average, 13 of them by over 10, and by at most 26. Converging and vibrating the structures again in a triple-zeta basis on every atom moved 21 smaller cases' barriers by 1.2 kJ/mol (1.4%) on average, and by at most 4. The forces leave out the grid's response. Adding it, on a finer grid, moved 34 structures' free energies by 0.3 kJ/mol on average (0.4% of a typical barrier), and by at most 3.", "separate_reactants": {"about": "The zero of every level is the cluster alone at 1 mol/L, and the etchant together with its waters at 1 mol/L, each in the continuum.", "cluster": {"centre": "Si2", "centre's_charge": 0.74, "centre's_neighbours": [{"atoms": "Si2–H13", "group": "H, which leaves", "length_ang": 1.492, "bond_order": 0.9, "charge": -0.15}, {"atoms": "Si2–O1", "group": "OH", "length_ang": 1.675, "bond_order": 0.75, "charge": -0.9, "hydrogen_bonds_accepted": 0, "angle_from_the_leaving_atom": 110}, {"atoms": "Si2–Si3", "group": "SiH(Si)(Si)", "length_ang": 2.344, "bond_order": 0.97, "charge": 0.01, "angle_from_the_leaving_atom": 110}, {"atoms": "Si2–Si10", "group": "SiH(Si)(Si)", "length_ang": 2.351, "bond_order": 0.94, "charge": -0.02, "angle_from_the_leaving_atom": 109}], "highest_filled_eV": -9.195, "lowest_empty_eV": 0.374}, "etchant_with_its_waters": {"molecules": "NH₃ + 4 H₂O", "highest_filled_eV": -10.638, "imaginary_modes_counted_as_real_per_cm": ["34i"]}}, "mechanism": "associative: the centre takes a new group, and the bond breaks afterwards", "lowest_path_found": [{"point": "the reactants' complex", "molecules": "Si₁₀H₁₅O⁻ + NH₄⁺ + 4 H₂O", "free_energy_at_25_C_kJ_per_mol": {"ωB97M-V": 18.7, "PBE0-D3(BJ)": 5.4, "r²SCAN-D4": 4.4, "LC-ωPBE-D3(BJ)": 14.1, "ωB97M-V in C-PCM": 23.0}, "energy_without_thermal_terms_by_ωB97M-V_kJ_per_mol": -52.6, "centre": "Si2", "centre's_charge": 0.77, "centre's_neighbours": [{"atoms": "Si2–H3", "group": "H, which leaves", "length_ang": 1.5, "bond_order": 0.88, "charge": -0.17}, {"atoms": "Si2–O1", "group": "O", "length_ang": 1.619, "bond_order": 0.89, "charge": -1.01, "hydrogen_bonds_accepted": 3, "angle_from_the_leaving_atom": 112}, {"atoms": "Si2–Si4", "group": "SiH(Si)(Si)", "length_ang": 2.361, "bond_order": 0.92, "charge": -0.03, "angle_from_the_leaving_atom": 107}, {"atoms": "Si2–Si11", "group": "SiH(Si)(Si)", "length_ang": 2.361, "bond_order": 0.92, "charge": -0.03, "angle_from_the_leaving_atom": 106}]}, {"point": "saddle 1", "what": "Between the two ends of its descents, Si2–O15 forms and H38 moves from O15 to N14.", "unstable_mode_per_cm": "826i", "that_mode_mostly_changes": ["N14–H38", "O15–H38"], "free_energy_at_25_C_kJ_per_mol": {"ωB97M-V": 48.3, "PBE0-D3(BJ)": 41.8, "r²SCAN-D4": 37.8, "LC-ωPBE-D3(BJ)": 50.1, "ωB97M-V in C-PCM": 53.1}, "energy_without_thermal_terms_by_ωB97M-V_kJ_per_mol": -14.3, "centre": "Si2", "centre's_charge": 0.91, "centre's_neighbours": [{"atoms": "Si2–H3", "group": "H, which leaves", "length_ang": 1.497, "bond_order": 0.85, "charge": -0.19}, {"atoms": "Si2–O1", "group": "OH", "length_ang": 1.707, "bond_order": 0.67, "charge": -0.87, "hydrogen_bonds_accepted": 1, "angle_from_the_leaving_atom": 123}, {"atoms": "Si2–Si4", "group": "SiH(Si)(Si)", "length_ang": 2.368, "bond_order": 0.9, "charge": -0.05, "angle_from_the_leaving_atom": 114}, {"atoms": "Si2–Si11", "group": "SiH(Si)(Si)", "length_ang": 2.479, "bond_order": 0.75, "charge": -0.1, "angle_from_the_leaving_atom": 89}, {"atoms": "Si2–O15", "group": "OH₂", "length_ang": 1.906, "bond_order": 0.4, "charge": -0.81, "hydrogen_bonds_accepted": 0, "angle_from_the_leaving_atom": 85}], "other_changing_bonds": [{"atoms": "N14–H38", "length_ang": 1.317, "bond_order": 0.41}, {"atoms": "O15–H38", "length_ang": 1.19, "bond_order": 0.45}]}, {"point": "intermediate 1", "what": "an adduct", "molecules": "Si₁₀H₁₇O₂⁻ + NH₄⁺ + 3 H₂O", "free_energy_at_25_C_kJ_per_mol": {"ωB97M-V": 39.0, "PBE0-D3(BJ)": 35.7, "r²SCAN-D4": 32.0, "LC-ωPBE-D3(BJ)": 47.2, "ωB97M-V in C-PCM": 40.3}, "energy_without_thermal_terms_by_ωB97M-V_kJ_per_mol": -34.1, "centre": "Si2", "centre's_charge": 0.98, "centre's_neighbours": [{"atoms": "Si2–H3", "group": "H, which leaves", "length_ang": 1.497, "bond_order": 0.85, "charge": -0.19}, {"atoms": "Si2–O1", "group": "OH", "length_ang": 1.806, "bond_order": 0.47, "charge": -0.86, "hydrogen_bonds_accepted": 2, "angle_from_the_leaving_atom": 92}, {"atoms": "Si2–Si4", "group": "SiH(Si)(Si)", "length_ang": 2.361, "bond_order": 0.9, "charge": -0.05, "angle_from_the_leaving_atom": 118}, {"atoms": "Si2–Si11", "group": "SiH(Si)(Si)", "length_ang": 2.597, "bond_order": 0.66, "charge": -0.18, "angle_from_the_leaving_atom": 85}, {"atoms": "Si2–O17", "group": "OH", "length_ang": 1.712, "bond_order": 0.66, "charge": -0.86, "hydrogen_bonds_accepted": 1, "angle_from_the_leaving_atom": 123}]}, {"point": "held point 1", "what": "No clearly lower saddle was found for this part, in which Si2–H3 breaks. So B3LYP-D4 held that bond at a series of lengths, and relaxed each structure from its neighbour, starting from an arrangement that the learned potential had searched for. This is that scan's highest point.", "scan's_lengths_ang": [1.55, 1.68, 1.84, 2.0, 2.16, 2.33, 2.49, 2.67], "scan's_B3LYP-D4_energies_above_a_minimum_with_the_bond_whole_kJ_per_mol": [6.3, 8.0, 16.0, 26.1, 35.4, 42.1, 46.4, 45.2], "free_energy_at_25_C_kJ_per_mol": {"ωB97M-V": 74.1, "PBE0-D3(BJ)": 71.3, "r²SCAN-D4": 68.7, "LC-ωPBE-D3(BJ)": 75.8, "ωB97M-V in C-PCM": 80.8}, "energy_without_thermal_terms_by_ωB97M-V_kJ_per_mol": 11.2, "centre": "Si2", "centre's_charge": 1.04, "centre's_neighbours": [{"atoms": "Si2–H3", "group": "H, which leaves", "length_ang": 2.494, "bond_order": 0.17, "charge": -0.51}, {"atoms": "Si2–O1", "group": "OH", "length_ang": 1.7, "bond_order": 0.67, "charge": -0.88, "hydrogen_bonds_accepted": 1, "angle_from_the_leaving_atom": 171}, {"atoms": "Si2–Si4", "group": "SiH(Si)(Si)", "length_ang": 2.344, "bond_order": 0.92, "charge": -0.02, "angle_from_the_leaving_atom": 80}, {"atoms": "Si2–Si11", "group": "SiH(Si)(Si)", "length_ang": 2.345, "bond_order": 0.92, "charge": -0.01, "angle_from_the_leaving_atom": 82}, {"atoms": "Si2–O17", "group": "OH", "length_ang": 1.682, "bond_order": 0.7, "charge": -0.88, "hydrogen_bonds_accepted": 1, "angle_from_the_leaving_atom": 73}]}, {"point": "intermediate 2", "what": "an intermediate with the bond broken and a new group on the centre", "molecules": "Si₁₀H₁₆O₂ + NH₄⁺ + H⁻ + 3 H₂O", "free_energy_at_25_C_kJ_per_mol": {"ωB97M-V": 57.0, "PBE0-D3(BJ)": 45.5, "r²SCAN-D4": 36.6, "LC-ωPBE-D3(BJ)": 56.1, "ωB97M-V in C-PCM": 60.6}, "energy_without_thermal_terms_by_ωB97M-V_kJ_per_mol": -2.2, "centre": "Si2", "centre's_charge": 1.11, "centre's_neighbours": [{"atoms": "Si2–H3", "group": "H, which leaves", "length_ang": 3.46, "bond_order": 0, "charge": -0.51}, {"atoms": "Si2–O1", "group": "OH", "length_ang": 1.666, "bond_order": 0.74, "charge": -0.9, "hydrogen_bonds_accepted": 1, "angle_from_the_leaving_atom": 93}, {"atoms": "Si2–Si4", "group": "SiH(Si)(Si)", "length_ang": 2.349, "bond_order": 0.93, "charge": -0.02, "angle_from_the_leaving_atom": 145}, {"atoms": "Si2–Si11", "group": "SiH(Si)(Si)", "length_ang": 2.362, "bond_order": 0.89, "charge": -0.06, "angle_from_the_leaving_atom": 90}, {"atoms": "Si2–O17", "group": "OH", "length_ang": 1.643, "bond_order": 0.81, "charge": -0.94, "hydrogen_bonds_accepted": 0, "angle_from_the_leaving_atom": 37}]}, {"point": "saddle 2", "what": "Between the two ends of its descents, H42 moves from O17 to H3.", "unstable_mode_per_cm": "1122i", "that_mode_mostly_changes": ["H3–H42", "O17–H42"], "free_energy_at_25_C_kJ_per_mol": {"ωB97M-V": 57.1, "PBE0-D3(BJ)": 44.7, "r²SCAN-D4": 32.4, "LC-ωPBE-D3(BJ)": 56.9, "ωB97M-V in C-PCM": 64.5}, "energy_without_thermal_terms_by_ωB97M-V_kJ_per_mol": 3.3, "centre": "Si2", "centre's_charge": 1.12, "centre's_neighbours": [{"atoms": "Si2–H3", "group": "H, which leaves", "length_ang": 3.411, "bond_order": 0, "charge": -0.43}, {"atoms": "Si2–O1", "group": "OH", "length_ang": 1.674, "bond_order": 0.72, "charge": -0.9, "hydrogen_bonds_accepted": 1, "angle_from_the_leaving_atom": 92}, {"atoms": "Si2–Si4", "group": "SiH(Si)(Si)", "length_ang": 2.356, "bond_order": 0.92, "charge": -0.03, "angle_from_the_leaving_atom": 143}, {"atoms": "Si2–Si11", "group": "SiH(Si)(Si)", "length_ang": 2.368, "bond_order": 0.88, "charge": -0.07, "angle_from_the_leaving_atom": 96}, {"atoms": "Si2–O17", "group": "OH", "length_ang": 1.623, "bond_order": 0.88, "charge": -0.99, "hydrogen_bonds_accepted": 0, "angle_from_the_leaving_atom": 34}], "other_changing_bonds": [{"atoms": "H3–H42", "length_ang": 1.081, "bond_order": 0.42}, {"atoms": "O17–H42", "length_ang": 1.167, "bond_order": 0.46}], "other_imaginary_modes_counted_as_real_per_cm": ["7i"]}, {"point": "the products' complex", "molecules": "Si₁₀H₁₅O₂⁻ + NH₄⁺ + H₂ + 3 H₂O", "free_energy_at_25_C_kJ_per_mol": {"ωB97M-V": -60.1, "PBE0-D3(BJ)": -61.2, "r²SCAN-D4": -72.7, "LC-ωPBE-D3(BJ)": -62.7, "ωB97M-V in C-PCM": -51.0}, "energy_without_thermal_terms_by_ωB97M-V_kJ_per_mol": -105.5, "centre": "Si2", "centre's_charge": 1.14, "centre's_neighbours": [{"atoms": "Si2–H3", "group": "H₂, which leaves", "length_ang": 4.393, "bond_order": 0, "charge": -0.0}, {"atoms": "Si2–O1", "group": "OH", "length_ang": 1.669, "bond_order": 0.74, "charge": -0.93, "hydrogen_bonds_accepted": 0}, {"atoms": "Si2–Si4", "group": "SiH(Si)(Si)", "length_ang": 2.371, "bond_order": 0.86, "charge": -0.08}, {"atoms": "Si2–Si11", "group": "SiH(Si)(Si)", "length_ang": 2.36, "bond_order": 0.89, "charge": -0.04}, {"atoms": "Si2–O17", "group": "O", "length_ang": 1.613, "bond_order": 0.89, "charge": -1.01, "hydrogen_bonds_accepted": 3}]}], "barrier": {"at_25_C_kJ_per_mol": {"ωB97M-V": 74.1, "PBE0-D3(BJ)": 71.3, "r²SCAN-D4": 68.7, "LC-ωPBE-D3(BJ)": 75.8, "ωB97M-V in C-PCM": 80.8}, "range_over_the_methods_kJ_per_mol": 12.1, "that_range_as_percent_of_ωB97M-V's_barrier": 16, "by_ωB97M-V_it_runs": "from the separate reactants to held point 1", "its_parts_by_ωB97M-V_kJ_per_mol": {"energy_in_a_vacuum": 26.2, "the_continuum": -14.9, "zero_point_energy": 1.6, "thermal_enthalpy": -3.2, "minus_T_times_entropy": 64.4}, "the_same_rise_by_the_structures'_B3LYP-D4_kJ_per_mol": 94.1}, "rates": [{"celsius": 25, "barrier_by_ωB97M-V_kJ_per_mol": 74.1, "log10_of_the_rate_per_second_with_1_mol_per_L_of_etchant": {"ωB97M-V": -0.2, "PBE0-D3(BJ)": 0.3, "r²SCAN-D4": 0.8, "LC-ωPBE-D3(BJ)": -0.5, "ωB97M-V in C-PCM": -1.4}, "log10_of_the_dilute_rate_constant_from_the_separate_reactants_by_ωB97M-V_L_per_mol_s": -0.2}, {"celsius": 80, "barrier_by_ωB97M-V_kJ_per_mol": 86.0, "log10_of_the_rate_per_second_with_1_mol_per_L_of_etchant": {"ωB97M-V": 0.1, "PBE0-D3(BJ)": 0.6, "r²SCAN-D4": 1.0, "LC-ωPBE-D3(BJ)": -0.1, "ωB97M-V in C-PCM": -0.8}}], "another_path": {"mechanism": "associative: the centre takes a new group, and the bond breaks afterwards", "points": ["the reactants' complex", "saddle 1", "intermediate 1", {"point": "saddle 3", "what": "Between the two ends of its descents, Si2–H3 breaks and H35 moves from N14 to H3.", "unstable_mode_per_cm": "967i", "that_mode_mostly_changes": ["H3–H35", "N14–H35"], "free_energy_at_25_C_kJ_per_mol": {"ωB97M-V": 76.3, "PBE0-D3(BJ)": 68.8, "r²SCAN-D4": 57.5, "LC-ωPBE-D3(BJ)": 76.4, "ωB97M-V in C-PCM": 80.4}, "energy_without_thermal_terms_by_ωB97M-V_kJ_per_mol": 19.3, "centre": "Si2", "centre's_charge": 1.02, "centre's_neighbours": [{"atoms": "Si2–H3", "group": "H₂, which leaves", "length_ang": 1.904, "bond_order": 0.29, "charge": -0.3}, {"atoms": "Si2–O1", "group": "OH", "length_ang": 1.735, "bond_order": 0.61, "charge": -0.9, "hydrogen_bonds_accepted": 1, "angle_from_the_leaving_atom": 177}, {"atoms": "Si2–Si4", "group": "SiH(Si)(Si)", "length_ang": 2.351, "bond_order": 0.9, "charge": -0.01, "angle_from_the_leaving_atom": 81}, {"atoms": "Si2–Si11", "group": "SiH(Si)(Si)", "length_ang": 2.354, "bond_order": 0.89, "charge": -0.02, "angle_from_the_leaving_atom": 81}, {"atoms": "Si2–O13", "group": "OH", "length_ang": 1.681, "bond_order": 0.73, "charge": -0.92, "hydrogen_bonds_accepted": 0, "angle_from_the_leaving_atom": 83}], "other_changing_bonds": [{"atoms": "H3–H35", "length_ang": 1.033, "bond_order": 0.39}, {"atoms": "N14–H35", "length_ang": 1.279, "bond_order": 0.46}]}, "the products' complex"], "barrier_at_25_C_kJ_per_mol": {"ωB97M-V": 76.3, "PBE0-D3(BJ)": 68.8, "r²SCAN-D4": 57.5, "LC-ωPBE-D3(BJ)": 76.4, "ωB97M-V in C-PCM": 80.4}}, "net_reaction": {"about": "That bond's reaction with the neutral reagent, between separate molecules in the continuum with no explicit water, each at 1 mol/L but for water, which is pure. Against eight measured equilibria, ωB97M-V's net reactions are 28 kJ/mol (109%) too favourable for the four in which HF replaces a borate's OH, and 6 (47%) off on average for the rest.", "smiles": "O + O[SiH]1[SiH]2[SiH2][SiH]3[SiH2][SiH]([SiH2]2)[SiH2][SiH]1[SiH2]3 >> O[Si]1(O)[SiH]2[SiH2][SiH]3[SiH2][SiH]([SiH2]2)[SiH2][SiH]1[SiH2]3 + [H][H]", "free_energy_at_25_C_kJ_per_mol": {"ωB97M-V": -74.9, "PBE0-D3(BJ)": -66.6, "r²SCAN-D4": -79.0, "LC-ωPBE-D3(BJ)": -70.9, "CCSD(T)": -71.5, "ωB97M-V in C-PCM": -82.5}, "energy_without_thermal_terms_by_ωB97M-V_kJ_per_mol": -62.3}, "other_saddles_or_held_points": {"about": "These are the structures' own B3LYP-D4 energies, with no thermal terms, above the reactants' complex. None is on the paths above.", "list": [{"between": ["the reactants' complex", "an adduct"], "is_a_saddle": true, "energy_kJ_per_mol": 58.1, "changing_bonds_ang": ["Si–N 2.39"]}]}, "starts_in_the_search": 30491, "doubts": ["Some of these results are doubtful; see the notes after them."], "series": ["Si–H on cages cut from silicon, in which what changes is the site", "Si(OH)–H on an edge of a ten-atom cage cut from silicon and capped with H, as on a (100) face with each etchant"], "structures_ang": {"the separate cluster": ["O -1.976 -3.058 0.695", "Si -0.884 -2.355 -0.363", "Si 1.015 -1.841 0.912", "Si 2.613 -0.806 -0.463", "Si 1.733 1.164 -1.385", "Si 1.101 2.618 0.346", "Si -0.516 1.591 1.704", "Si 0.389 -0.368 2.629", "Si -2.395 1.059 0.401", "Si -1.772 -0.402 -1.326", "Si -0.151 0.630 -2.676", "H -2.850 -3.300 0.350", "H -0.534 -3.320 -1.445", "H 1.585 -3.091 1.494", "H 3.022 -1.736 -1.552", "H 3.824 -0.490 0.345", "H 2.763 1.818 -2.243", "H 0.550 3.876 -0.231", "H 2.293 2.974 1.164", "H -0.912 2.523 2.800", "H 1.577 -0.027 3.460", "H -0.615 -1.022 3.514", "H -2.979 2.306 -0.166", "H -3.434 0.418 1.254", "H -2.968 -0.747 -2.151", "H -0.719 1.867 -3.280", "H 0.240 -0.282 -3.787"], "the reactants' complex": ["O -0.415 1.606 -0.738", "Si -1.422 0.443 -0.233", "H -2.863 0.804 -0.443", "Si -1.150 0.019 2.074", "Si -2.605 -1.661 2.831", "Si -2.206 -3.652 1.656", "Si 0.011 -4.327 2.027", "Si 1.486 -2.661 1.277", "Si 1.056 -0.680 2.461", "Si 1.129 -2.334 -1.021", "Si -1.067 -1.588 -1.383", "Si -2.530 -3.265 -0.635", "O 1.386 4.560 -3.245", "N 2.251 1.550 -0.907", "O 2.323 4.395 -0.643", "O -0.389 2.496 -3.211", "O -0.055 3.813 0.681", "H 2.483 2.564 -0.821", "H -1.397 1.264 2.864", "H -4.021 -1.241 2.630", "H -2.415 -1.897 4.291", "H -3.140 -4.717 2.129", "H 0.224 -4.580 3.480", "H 0.279 -5.603 1.304", "H 2.893 -3.101 1.515", "H 2.010 0.378 2.018", "H 1.299 -0.914 3.913", "H 2.107 -1.341 -1.546", "H 1.376 -3.616 -1.739", "H -1.266 -1.397 -2.853", "H -3.944 -2.855 -0.871", "H -2.302 -4.529 -1.392", "H -0.106 1.754 -3.767", "H 0.727 3.817 -3.264", "H 2.715 1.023 -0.162", "H 1.186 1.460 -0.822", "H 0.878 5.354 -3.470", "H 1.497 4.292 -0.112", "H 2.002 4.550 -1.563", "H -0.425 2.125 -2.276", "H 2.567 1.195 -1.814", "H 0.065 3.537 1.602", "H -0.233 2.963 0.177"], "saddle 1": ["O 0.911 -0.780 -2.472", "Si 0.861 0.485 -1.326", "H 1.089 1.918 -1.692", "Si 0.648 0.091 0.999", "Si -0.020 2.096 2.034", "Si -2.209 2.680 1.431", "Si -3.650 0.980 2.165", "Si -3.077 -1.042 1.120", "Si -0.865 -1.566 1.691", "Si -3.164 -0.781 -1.207", "Si -1.544 0.796 -1.841", "Si -2.323 2.809 -0.907", "O 3.788 -2.019 -0.411", "N 3.791 2.211 0.142", "O 2.760 0.371 -1.213", "O -0.064 -3.293 -2.029", "O 1.887 -3.974 -0.244", "H 1.812 -1.049 -2.715", "H 1.961 -0.263 1.625", "H 0.918 3.191 1.649", "H 0.068 1.955 3.517", "H -2.589 3.972 2.080", "H -5.062 1.336 1.840", "H -3.564 0.831 3.646", "H -3.991 -2.125 1.595", "H -0.502 -2.891 1.116", "H -0.757 -1.701 3.174", "H -4.553 -0.410 -1.612", "H -2.895 -2.116 -1.825", "H -1.748 0.982 -3.321", "H -1.477 3.958 -1.349", "H -3.724 3.148 -1.301", "H 3.090 -2.719 -0.328", "H 4.161 -1.933 0.479", "H 3.097 2.941 0.331", "H 4.124 1.865 1.046", "H 4.583 2.651 -0.333", "H 3.264 1.238 -0.573", "H 3.136 -0.495 -0.902", "H 0.168 -2.346 -2.189", "H -0.965 -3.279 -1.673", "H 1.488 -3.973 0.639", "H 1.138 -3.754 -0.856"], "intermediate 1": ["O -2.071 -1.654 0.551", "Si -1.229 -0.066 0.737", "H -2.468 0.597 1.253", "Si -0.720 0.151 -1.558", "Si 1.601 -0.012 -1.887", "Si 2.739 1.912 -1.173", "Si 1.905 3.761 -2.354", "Si -0.382 4.027 -1.899", "Si -1.502 2.099 -2.614", "Si -0.756 4.156 0.409", "Si -0.040 2.147 1.393", "Si 2.294 2.217 1.109", "O -1.051 -3.654 -1.002", "N 1.043 -3.310 0.872", "O -2.320 -3.395 2.612", "O -0.080 -4.927 2.916", "O -0.118 -0.898 1.739", "H -2.963 -1.531 0.193", "H -1.309 -0.968 -2.364", "H 1.887 -0.249 -3.333", "H 2.125 -1.198 -1.149", "H 4.200 1.768 -1.454", "H 2.113 3.583 -3.820", "H 2.648 4.991 -1.954", "H -0.906 5.222 -2.627", "H -2.965 2.254 -2.364", "H -1.337 1.926 -4.088", "H -2.222 4.367 0.611", "H -0.085 5.371 0.963", "H -0.219 2.407 2.871", "H 2.980 3.460 1.578", "H 2.943 1.089 1.847", "H -0.970 -3.318 -1.907", "H -1.467 -2.911 -0.491", "H 2.045 -3.302 0.663", "H 0.817 -4.007 1.613", "H 0.486 -3.539 0.024", "H -2.514 -2.876 3.406", "H -2.217 -2.725 1.883", "H -0.312 -5.831 2.657", "H -0.923 -4.410 2.836", "H 0.727 -2.371 1.203", "H 0.595 -0.354 2.102"], "held point 1": ["O 1.303 -1.542 1.771", "Si 0.140 -0.372 1.361", "H -1.821 1.076 0.830", "Si 0.041 -0.679 -0.960", "Si 2.284 -0.824 -1.654", "Si 3.401 1.158 -1.055", "Si 2.352 2.967 -2.128", "Si 0.102 3.116 -1.459", "Si -0.915 1.112 -2.119", "Si 0.096 3.510 0.851", "Si 1.080 1.695 1.948", "Si 3.325 1.554 1.262", "O -3.911 0.058 0.225", "N -3.472 -2.598 -0.442", "O 0.773 -4.105 0.870", "O -1.854 -3.522 1.646", "O -1.142 -0.894 2.318", "H 1.567 -1.600 2.703", "H -0.662 -1.952 -1.299", "H 2.388 -0.985 -3.133", "H 2.962 -1.995 -1.032", "H 4.824 1.084 -1.502", "H 2.429 2.788 -3.606", "H 3.073 4.228 -1.793", "H -0.531 4.265 -2.173", "H -2.395 1.157 -2.021", "H -0.591 0.940 -3.570", "H -1.252 3.844 1.378", "H 0.954 4.715 1.076", "H 1.027 1.886 3.429", "H 4.068 2.816 1.544", "H 4.024 0.456 1.989", "H -4.242 0.571 -0.528", "H -3.013 0.514 0.472", "H -3.646 -1.579 -0.224", "H -4.363 -3.102 -0.480", "H -2.859 -3.014 0.305", "H 1.059 -3.208 1.163", "H 0.919 -4.110 -0.088", "H -0.980 -3.842 1.322", "H -1.653 -2.626 1.997", "H -3.004 -2.679 -1.350", "H -1.887 -0.283 2.152"], "intermediate 2": ["O 1.722 0.667 -0.417", "Si 0.211 0.024 -0.701", "H -0.929 2.949 -2.155", "Si 0.546 -2.281 -1.008", "Si -1.512 -3.389 -1.197", "Si -2.795 -3.013 0.732", "Si -1.629 -3.807 2.609", "Si 0.425 -2.686 2.812", "Si 1.691 -3.085 0.876", "Si 0.011 -0.389 3.075", "Si -1.135 0.426 1.199", "Si -3.175 -0.711 0.982", "O 1.780 2.919 0.967", "N 1.333 3.544 -3.258", "O -0.304 4.243 -0.140", "O 3.096 1.420 -2.666", "O -0.466 0.630 -2.069", "H 1.669 4.432 -2.871", "H 1.365 -2.519 -2.234", "H -1.293 -4.852 -1.374", "H -2.250 -2.895 -2.394", "H -4.099 -3.730 0.615", "H -1.393 -5.272 2.474", "H -2.447 -3.591 3.836", "H 1.157 -3.206 4.004", "H 3.015 -2.411 0.987", "H 1.940 -4.550 0.752", "H 1.300 0.343 3.234", "H -0.781 -0.179 4.320", "H -1.407 1.882 1.374", "H -3.919 -0.196 -0.202", "H -4.026 -0.478 2.183", "H 1.001 3.425 0.610", "H 1.570 2.747 1.898", "H 2.028 2.786 -3.055", "H 1.770 1.508 0.129", "H 0.388 3.301 -2.818", "H -0.595 3.707 -0.945", "H -1.068 4.219 0.457", "H 2.680 1.096 -1.830", "H 3.996 1.681 -2.420", "H -0.690 1.647 -2.096", "H 1.221 3.646 -4.273"], "saddle 2": ["O 1.622 0.685 -0.483", "Si 0.094 0.069 -0.782", "H -0.891 2.908 -2.396", "Si 0.457 -2.241 -1.067", "Si -1.577 -3.405 -1.162", "Si -2.791 -3.048 0.815", "Si -1.531 -3.792 2.651", "Si 0.502 -2.622 2.756", "Si 1.692 -3.018 0.770", "Si 0.042 -0.333 3.011", "Si -1.194 0.434 1.171", "Si -3.214 -0.753 1.061", "O 1.672 3.072 0.696", "N 1.636 3.561 -2.854", "O -0.629 4.191 -0.240", "O 3.100 1.164 -2.718", "O -0.590 0.700 -2.112", "H 1.927 4.175 -2.086", "H 1.229 -2.491 -2.322", "H -1.332 -4.865 -1.339", "H -2.380 -2.942 -2.329", "H -4.080 -3.798 0.757", "H -1.268 -5.253 2.525", "H -2.304 -3.581 3.908", "H 1.294 -3.112 3.923", "H 3.009 -2.325 0.825", "H 1.961 -4.480 0.654", "H 1.319 0.429 3.114", "H -0.701 -0.132 4.287", "H -1.507 1.881 1.364", "H -4.026 -0.270 -0.093", "H -4.019 -0.530 2.295", "H 0.827 3.507 0.405", "H 1.587 2.967 1.655", "H 2.237 2.701 -2.859", "H 1.670 1.572 -0.025", "H 0.626 3.292 -2.713", "H -0.803 3.674 -1.074", "H -1.352 3.940 0.357", "H 2.656 0.899 -1.874", "H 4.039 1.254 -2.498", "H -0.749 1.849 -2.233", "H 1.737 4.065 -3.742"], "the products' complex": ["O 0.216 2.350 1.639", "Si 0.344 0.818 0.990", "H -2.628 -2.268 1.960", "Si -1.628 0.416 -0.264", "Si -1.945 2.162 -1.799", "Si -0.105 2.295 -3.253", "Si 0.108 0.268 -4.418", "Si 0.400 -1.496 -2.896", "Si -1.474 -1.581 -1.486", "Si 2.339 -1.116 -1.628", "Si 2.181 0.928 -0.487", "Si 1.873 2.658 -2.041", "O -1.889 2.372 3.400", "N 0.467 -2.929 1.780", "O 2.959 -0.673 3.214", "O -1.329 -0.242 3.999", "O 0.540 -0.325 2.112", "H -0.545 2.469 2.262", "H -2.822 0.343 0.633", "H -2.096 3.457 -1.077", "H -3.182 1.960 -2.607", "H -0.308 3.408 -4.228", "H -1.109 0.022 -5.242", "H 1.272 0.339 -5.346", "H 0.533 -2.782 -3.644", "H -1.350 -2.750 -0.571", "H -2.697 -1.799 -2.311", "H 2.505 -2.227 -0.647", "H 3.527 -1.138 -2.528", "H 3.454 1.157 0.264", "H 1.795 3.966 -1.331", "H 3.017 2.736 -2.993", "H -2.734 2.425 2.927", "H -1.803 1.421 3.667", "H 0.487 -1.846 1.881", "H 1.031 -3.218 0.974", "H 0.846 -3.368 2.625", "H 2.067 -0.512 2.798", "H 3.593 -0.522 2.498", "H -2.780 -2.755 2.526", "H -2.019 -0.858 3.708", "H -0.612 -0.317 3.301", "H -0.497 -3.249 1.641"], "saddle 3": ["O 0.376 -1.398 1.572", "Si 0.587 -0.681 0.007", "H 0.818 0.202 -1.664", "Si 0.968 1.506 0.780", "Si -0.620 2.012 2.432", "Si -2.777 1.735 1.540", "Si -3.018 3.195 -0.285", "Si -1.437 2.691 -1.949", "Si 0.692 2.991 -1.006", "Si -1.858 0.499 -2.678", "Si -1.571 -0.976 -0.885", "Si -3.141 -0.461 0.783", "O 1.841 -1.637 -0.574", "N 2.269 -0.091 -3.440", "O 2.590 -1.459 3.126", "O 2.915 -3.461 1.292", "O 0.254 -4.189 1.397", "H 0.191 -2.364 1.566", "H 2.339 1.658 1.358", "H -0.497 3.419 2.916", "H -0.450 1.127 3.619", "H -3.797 2.085 2.575", "H -2.842 4.604 0.172", "H -4.397 3.080 -0.842", "H -1.621 3.643 -3.086", "H 0.772 4.410 -0.545", "H 1.758 2.815 -2.031", "H -3.260 0.468 -3.193", "H -0.974 0.141 -3.822", "H -1.798 -2.383 -1.342", "H -4.545 -0.551 0.284", "H -3.023 -1.409 1.927", "H 3.239 0.002 -3.127", "H 2.209 -2.288 0.063", "H 1.470 0.064 -2.453", "H 2.145 -1.020 -3.852", "H 2.085 0.615 -4.159", "H 2.350 -1.699 4.033", "H 1.727 -1.353 2.644", "H 2.988 -2.833 2.052", "H 3.780 -3.889 1.200", "H 1.237 -4.149 1.391", "H 0.025 -4.673 2.205"]}, "notes_on_the_results": {"doubts": ["The highest point of the climb is held point 1, and no saddle, so the barrier is only a rough one."]}, "run_times": ["search by a learned potential (OrbMol-v2) plus a model of solvation, 3 runs (43 atoms): 1,030 to 1,484 s each on 32 vCPUs (AMD EPYC, Intel Xeon).", "convergence of saddles, with the descents to their ends, by B3LYP-D4 in C-PCM water, in PySCF, 15 runs (43 atoms): 488 to 5,715 s each on 32 vCPUs (AMD EPYC, Intel Xeon).", "relaxation of the lowest candidates by B3LYP-D4 in C-PCM water, in PySCF, 6 runs (43 atoms): 1,276 to 2,444 s each on 32 vCPUs (AMD EPYC).", "vibrations by B3LYP-D4 in C-PCM water, in PySCF, 29 runs (27 to 43 atoms): 805 to 2,300 s each on 32 vCPUs (AMD EPYC, Intel Xeon).", "def2-TZVPD single points in PySCF, in four functionals in SMD water, and in ωB97M-V also in C-PCM and a vacuum, 11 runs (43 atoms): 952 to 1,744 s each on 16 vCPUs (AMD EPYC, Intel Xeon).", "search by a learned potential (OrbMol-v2) plus a model of solvation, 5 runs (16 to 43 atoms): 56 to 1,174 s each on 16 vCPUs (AMD EPYC, Intel Xeon).", "relaxed scan of a bond by B3LYP-D4 in C-PCM water, in PySCF (43 atoms): 3,736 s on 32 vCPUs (AMD EPYC).", "relaxation of the lowest candidates by B3LYP-D4 in C-PCM water, in PySCF, 2 runs (27 to 28 atoms): 231 to 405 s each on 16 vCPUs (AMD EPYC).", "relaxation of the lowest candidates by B3LYP-D4 in C-PCM water, in PySCF, 7 runs (2 to 16 atoms): 12 to 155 s each on 4 vCPUs (AMD EPYC).", "vibrations by B3LYP-D4 in C-PCM water, in PySCF, 4 runs (2 to 16 atoms): 4 to 268 s each on 4 vCPUs (AMD EPYC).", "def2-TZVPD single points in PySCF, in four functionals in SMD water, and in ωB97M-V also in C-PCM and a vacuum, 4 runs (2 to 16 atoms): 5 to 152 s each on 4 vCPUs (AMD EPYC).", "search by a learned potential (OrbMol-v2) plus a model of solvation, 2 runs (2 to 3 atoms): 10 to 13 s each on 4 vCPUs (AMD EPYC).", "def2-TZVPD single points in PySCF, in four functionals in SMD water, and in ωB97M-V also in C-PCM and a vacuum, 2 runs (27 to 28 atoms): 688 to 810 s each on 8 vCPUs (AMD EPYC, Intel Xeon)."]}